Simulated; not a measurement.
{"formula": "NaSn(AsO4)(CO3)", "space_group": "P2_1", "property": "relaxed structure and formation energy", "method": {"name": "r²SCAN", "program": "dft", "known_error": "On oxides and halides in our tests, it missed measured formation enthalpies by 0.07 eV per atom and volumes by 1% on average. Its competing phases and elements may have used any of our builds. Put on one zero, their energies agreed within 0.13 meV per atom in nine of ten, but about one magnetic run in fifty ended in another state."}, "notes": ["The values with spin–orbit coupling rest on a further run, with no atom moved. All the others leave it out.", "The hull is built from a list of measured and predicted phases of these elements, in the same method. Most of those were relaxed by a learned potential and then loosely by DFT, which in a few left the potential's cell as it was.", "A label such as O1 counts that element's sites, in the structure's order.", "The gap in r²SCAN is typically 20 to 30% too narrow, by our tests."], "caution": "Some of these results are doubtful; see the notes after them.", "values": {"formation_energy_eV_per_atom": -1.588, "energy_above_hull_meV_per_atom": 56, "cohesive_energy_eV_per_atom": 4.74, "band_gap_eV": 3.08, "gap_is_direct": false, "least_direct_gap_eV": 3.13, "density_g_per_cm3": 3.57, "volume_Å3_per_atom": 14.39, "magnetic_order": "none", "formation_energy_with_spin_orbit_eV_per_atom": -1.586, "band_gap_with_spin_orbit_eV": 3.08, "least_direct_gap_with_spin_orbit_eV": 3.13, "dimensions_of_bonding": 3, "is_polar": true, "nearest_neighbours_Å": {"C–O": 1.22, "As–O": 1.67, "Sn–O": 2.02, "Na–O": 2.36}, "neighbours": {"Na": "5 O at 2.36 to 2.59 Å", "Sn": "6 O at 2.02 to 2.11 Å [SnO₆ octahedron, angles 63 to 107°]", "C": "3 O (1 at 1.22, 1 at 1.32 and 1 at 1.34 Å)", "As": "4 O (1 at 1.67, 2 at 1.68 and 1 at 1.70 Å) [AsO₄ tetrahedron, angles 104 to 114°]", "O1": "1 C at 1.34 Å, 1 Sn at 2.11 Å (C–O–Sn 91°) and 2 Na at 2.41 and 2.59 Å", "O2, O4 and O6": "1 As at 1.67 to 1.70 Å and 1 Sn at 2.02 to 2.03 Å (As–O–Sn 128 to 137°)", "O3": "1 As at 1.68 Å, 1 Sn at 2.06 Å (As–O–Sn 135°) and 1 Na at 2.51 Å", "O5": "1 C at 1.22 Å and 1 Na at 2.36 Å", "O7": "1 C at 1.32 Å, 1 Sn at 2.09 Å (C–O–Sn 93°) and 1 Na at 2.49 Å"}, "shortest_distances_of_other_pairs_Å": {"Na–C": 2.74, "Na–Sn": 3.39}, "lowest_mixture_of_other_formulas": [{"formula": "NaSnO(AsO4)", "space_group": "C2/c", "share_of_atoms": 0.727, "formation_energy_eV_per_atom": -1.75, "structure_is_from": "Alexandria"}, {"formula": "CO2", "space_group": "Pa-3", "share_of_atoms": 0.273, "formation_energy_eV_per_atom": -1.365, "structure_is_from": "the Materials Project"}], "energy_above_that_mixture_meV_per_atom": 56}, "structure": {"cell": {"a": 5.186, "b": 6.693, "c": 9.128, "beta": 87.37}, "sites": [["Na", "2a", 0.121, 0, 0.3744], ["Sn", "2a", 0.2451, 0.2067, 0.8354], ["C", "2a", 0.3997, 0.2141, 0.5686], ["As", "2a", 0.2858, 0.709, 0.923], ["O", "2a", 0.1498, 0.2077, 0.6125], ["O", "2a", 0.1261, 0.7115, 0.0873], ["O", "2a", 0.2027, 0.5124, 0.8212], ["O", "2a", 0.2277, 0.9056, 0.8173], ["O", "2a", 0.4747, 0.1966, 0.44], ["O", "2a", 0.3978, 0.1989, 0.0364], ["O", "2a", 0.5518, 0.2351, 0.68]], "relaxed_in": "r²SCAN", "before_relaxation": {"source": "a calculated one from the Materials Project", "space_group": "P2_1", "cell": {"a": 5.438, "b": 6.837, "c": 9.531, "beta": 92.89}, "sites": [["Na", "2a", 0.2247, 0, 0.3117], ["Sn", "2a", 0.2122, 0.2388, 0.8402], ["C", "2a", 0.2794, 0.2582, 0.5778], ["As", "2a", 0.2763, 0.7452, 0.9326], ["O", "2a", 0.0566, 0.2545, 0.6329], ["O", "2a", 0.1463, 0.7565, 0.0935], ["O", "2a", 0.1776, 0.548, 0.8351], ["O", "2a", 0.2014, 0.938, 0.8253], ["O", "2a", 0.3155, 0.2503, 0.4516], ["O", "2a", 0.4067, 0.2293, 0.0323], ["O", "2a", 0.4619, 0.2678, 0.6797]]}}, "notes_on_the_results": {"notes": ["DFT reaches this structure both by itself and after a learned potential has taken the relaxation's first steps. No distortion of lower symmetry was looked for, except any that an order of spins or orbitals brings, so the crystal may be unstable against one.", "The crystal's relaxation moved far from the starting structure.", "Through its 5 O, Na shares edges with 1 Sn and 1 C, and corners with 2 Na (Na–O–Na 115°), 2 Sn, 2 C and 1 As. Through its 6 O, Sn shares edges with 1 Na and 1 C, and corners with 2 Na and 4 As. Through its 3 O, C shares edges with 1 Na and 1 Sn, and corners with 2 Na. Through its 4 O, As shares corners with 1 Na and 4 Sn.", "The formation energy is relative to bcc Na, grey Sn, graphite, black As (not its usual form) and O₂ molecules.", "No moments survive from a start with parallel spins.", "The band gap is indirect, from the zone-boundary point k = (0.5, 0, 0) to Γ. The least direct gap lies at Γ. Here k is in the reciprocal axes of the conventional cell."]}, "run_times": {"relaxation_and_ground_state": ["The learned potential PET-MAD, first guess at the structure, which DFT may not use (22 atoms): 12 s on 4 vCPUs (AMD EPYC).", "r²SCAN single point, 3 runs (22 atoms): from 14 s (24 k-points) to 49 s (30 k-points, spin-polarised) on 4 vCPUs (Intel Xeon), summing to 1.7 min.", "r²SCAN single point (22 atoms, 120 k-points): 14 s on 16 vCPUs (Intel Xeon).", "r²SCAN relaxation, 3 runs (22 atoms): from 11 s (24 k-points, 2 steps) to 17 s (16 k-points, 10 steps) on 16 vCPUs (Intel Xeon), summing to 44 s.", "r²SCAN single point with band energies (22 atoms, 36 k-points, bands at 78 k-points): 14 s on 16 vCPUs (Intel Xeon).", "r²SCAN single point with band energies (22 atoms, 36 k-points, bands at 14 k-points): 28 s on 4 vCPUs (Intel Xeon).", "r²SCAN+SOC single point with band energies (22 atoms, 24 k-points, bands at 13 k-points): 28 s on 16 vCPUs (Intel Xeon).", "Together these used 36 vCPU-minutes."]}}